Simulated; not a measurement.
{"formula": "MnRhPdGe", "space_group": "I-4m2", "property": "electric field gradients and quadrupole couplings", "method": {"name": "r²SCAN", "program": "our DFT code", "known_error": "In our tests on 74 crystals, none a known magnet or with a U, 83 quadrupole couplings lay typically 10% from the measured ones, but small ones can be far off, and in four salts with nearly degenerate d orbitals Fe's Mössbauer splittings were mostly 1.6 to 3 times too large."}, "notes": ["The gradients are for atoms at rest. Vzz is the tensor's principal value of largest size. A coupling is the size of eQVzz/h, for the isotope's tabulated quadrupole moment Q (Stone, IAEA, INDC(NDS)-0833, 2021).", "The gradient at Pd is what is left of large parts that cancel. In our repeats of gradients over 0.3 × 10²¹ V/m² that passed our other checks, our DFT code's and VASP's sizes differed by over a quarter at 3 of 36 sites of Pd and 12 of 55 of Pt.", "The gradients are those of the magnetic state, whose order, uneven filling of the orbitals or slight distortion can give a site a gradient or an asymmetry that the structure's symmetry forbids. Where it makes a site's atoms differ, the largest is given. An NQR line leaves out the hyperfine field of that order, which would split it.", "The remaining notes are on the crystal's structure and ground state.", "r²SCAN can give a metal moments that are too large, or that the real one lacks, and can choose the wrong order."], "caution": "Some of these results are doubtful; see the notes after them.", "values": {"sites": {"Mn": {"Vzz_1e21_V_per_m2": 0.64, "asymmetry": 0.0, "Vzz_axis": "along c (towards a neighbouring Ge)", "isotope": "55Mn", "quadrupole_coupling_size_MHz": 5.11, "highest_NQR_line_MHz": 1.53}, "Rh": {"Vzz_1e21_V_per_m2": 0.37, "asymmetry": 0.87}, "Pd": {"Vzz_1e21_V_per_m2": -2.45, "asymmetry": 0.31, "isotope": "105Pd", "quadrupole_coupling_size_MHz": 39.1, "highest_NQR_line_MHz": 11.5}, "Ge": {"Vzz_1e21_V_per_m2": 0.83, "asymmetry": 0.0, "isotope": "73Ge", "quadrupole_coupling_size_MHz": 3.95, "highest_NQR_line_MHz": 0.658}}}, "structure": {"cell": {"a": 4.46, "c": 5.732}, "sites": [["Mn", "2a", 0, 0, 0], ["Rh", "2c", 0, 0.5, 0.25], ["Pd", "2d", 0, 0.5, 0.75], ["Ge", "2b", 0, 0, 0.5]], "relaxed_in": "r²SCAN", "starting_structure": "a calculated one from the Alexandria database"}, "ground_state": {"method": "r²SCAN", "program": "our DFT code", "energy_above_hull_meV_per_atom": 95, "magnetic_order": "antiferromagnetic"}, "notes_on_the_results": {"notes": ["By Löwdin's projections, Mn's d orbitals hold 5.50 electrons, and dxy + dx²−y² − (dxz + dyz)/2 − dz² is +0.01, with z along the axis of Vzz. These counts move charge from anions to cations, so they compare only between sites with like neighbours, and to about 0.03 electron. A positive imbalance makes Vzz more positive, but uneven p orbitals, which aren't counted, often outweigh it.", "At Rh, Pd and Ge, a coarser mesh of k-points may change the gradient by up to a quarter, or by 0.04 × 10²¹ V/m² where it is small.", "Where the asymmetry is near 1, Vzz's sign and axis say little.", "The remaining notes are on the crystal's structure and ground state.", "The crystal's relaxation began in space group F-43m with 4 atoms in the primitive cell, and didn't keep that symmetry.", "Against the structure on which the magnetic orders were first compared, the lowest one's relaxation strains the crystal by up to 6.4%."]}, "run_times": {"this_property": ["Our DFT code, r²SCAN single point with electric field gradients, 2 runs (16 atoms, spin-polarised): 32 s (432 k-points) and 58 s (800 k-points) on 16 vCPUs (AMD EPYC).", "Our DFT code, r²SCAN single point (16 atoms, 1,024 k-points, spin-polarised): 77 s on 16 vCPUs (AMD EPYC).", "Together these used 45 vCPU-minutes."]}}